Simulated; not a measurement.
{"formula": "Cu2CdSiTeSe3", "space_group": "Cm", "property": "point defect", "of": {"defect": "N on Te's site"}, "method": {"name": "HSE06 supercell at one k-point, with the atoms held where r²SCAN left them after a search in PBEsol, and corrected for its size", "program": "VASP 6.6.1, with our DFT code for the band gap and the permittivities, and pydefect 0.10.1 for the correction", "known_error": "Only two deep acceptors' levels were checked, which were 0.06 and 0.13 eV deeper than measured."}, "notes": ["Charges from +1 to −1 were calculated, in a supercell of 48 atoms whose images lie 10.7 Å apart. There, at one mean-value k-point, away from Γ, VASP relaxed eight defect structures with PBEsol, and then, with r²SCAN, the best at each charge that the defect held. A relaxation stops, often at its first step in the second functional, once it is predicted to gain under 4 meV more in the first or 8 meV in the second, and that gain is counted. One that runs out of steps may have up to 50 meV left. The size correction (after Kumagai and Oba) uses a static permittivity of 11.2 to 12.0 by axis.", "Only the nearest neighbours are listed, so longer bonds may be left out.", "A shallow level's depth isn't the hybrid's own, since the model takes its mass and permittivity from the study in r²SCAN.", "The remaining notes are on the crystal's structure and ground state.", "r²SCAN puts Cu's and Ag's filled d levels too high, so such a compound's gap is typically 0.6 to 1.1 eV too narrow, and can close."], "caution": "Some of these results are doubtful; see the notes after them.", "values": {"host_band_gap_eV": 1.37, "stable_charges": [0, -1], "transition_levels": [{"charges": "0/-1", "above_valence_band_eV": 0.06, "below_conduction_band_eV": 1.32, "kind": "shallow acceptor"}]}, "structure": {"cell": {"a": 8.287, "b": 8.237, "c": 6.878, "beta": 126.03}, "sites": [["Cu", "4b", 0, 0.2373, 0], ["Cd", "2a", 0.4943, 0, 0.4776], ["Si", "2a", 0.9767, 0, 0.4798], ["Te", "2a", 0.3524, 0, 0.7599], ["Se", "2a", 0.8913, 0, 0.7448], ["Se", "4b", 0.3576, 0.2779, 0.2237]], "relaxed_in": "r²SCAN", "starting_structure": "a calculated one from the Open Quantum Materials Database"}, "ground_state": {"method": "r²SCAN", "program": "our DFT code", "energy_above_hull_meV_per_atom": 21, "magnetic_order": "none"}, "notes_on_the_results": {"notes": ["VASP then ran HSE06 on two of the defect's structures and on the perfect cell, with the atoms held. Those are the states that were stable in r²SCAN or might become so, and the hybrid hasn't tested any other charge. The valence-band top is the perfect cell's highest level, moved by r²SCAN's step from its k-point to the true top, and the gap of 1.4 eV is HSE06's by our DFT code. These values leave out spin–orbit coupling, which narrows the ground state's gap by 0.06 eV.", "As the Fermi level rises through the gap, the defect's charge goes from 0 to −1. (0/−1) is shallow: no deeper state of its hole was found, and a hydrogen-like model with a calculated band mass of 0.58 free-electron masses binds it by roughly 0.058 eV. No positive state was found to be stable in the gap.", "Counting from the valence-band top, the study from r²SCAN's energies, in the same gap, has (0/−1) shallow, about 0.058 eV from the valence-band top by a hydrogen-like model.", "At a charge of −1, it has 1 Si at 1.70 Å, 2 Cu at 1.97 Å and 1 Cd at 2.26 Å, where Te had 1 Si at 2.52 Å, 2 Cu at 2.56 Å and 1 Cd at 2.80 Å, and lies 0.4 Å off the site, and 2 Cu atoms have moved 0.8 Å towards the defect's site.", "In HSE06 some of the charge is in a band at a charge of 0, so that state is left out.", "These further numbers aren't settled. A state at a charge of 0 isn't counted, since some of the charge is in a band. If it is counted, then by HSE06's own states, at 0 and −1, (0/−1) lies 0.16 eV above the valence-band top. The energy of so spread a hole depends on the cell. At its one k-point, the perfect crystal's highest filled level lies 0.10 eV below the valence-band top, and the hole gains up to 0.11 eV by exchange with itself."]}, "run_times": {"this_property": ["Our DFT code, r²SCAN single point (8 atoms, 60 k-points): 6 s on 4 vCPUs (AMD EPYC 9R45).", "Our DFT code, HSE06 single point with band energies (8 atoms, 75 k-points, bands at 3 k-points): 87 s on 16 vCPUs (Intel Xeon 6975P-C).", "Our DFT code, r²SCAN single point with band energies (8 atoms, 5×5×5 k-mesh, bands at 4 k-points): 13 s on 4 vCPUs (Intel Xeon 6975P-C).", "Our DFT code, r²SCAN DFPT Γ-point phonons, permittivity and Born charges with their ground state (8 atoms, 200 k-points, further k-points of its own for the field's response): 3.0 min on 16 vCPUs (AMD EPYC).", "pydefect, finite-size charge corrections, 8 runs: 2 to 3 s each on 4 vCPUs (AMD EPYC), summing to 20 s.", "Its runs, timed or not, include those on the perfect crystal, and the semilocal search for the defect's structures."]}}